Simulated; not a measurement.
{"property": "migration barrier of a dopant or an impurity", "host": "CaF2", "host_structure": "fluorite-type", "guest": "P", "defect": "interstitial P", "charge": -1, "unpaired_electrons": 0, "choice_of_charge": "A rough first look in r²SCAN tried the charges +5, +3, +1 and −1. This one was taken as the lowest of those over part of the gap. It needn't be the stable one at a given Fermi level.", "definition": "The highest point of the lowest path that was found on which the guest can travel without end in at least one direction, counted from the defect's lowest form (a form is a relaxed local minimum), at a fixed charge and spin. As for diffusion in equilibrium, the path needn't pass through that form, though a guest that starts there has to get out of it first. The guest may take a host atom's site while that atom stays beside it (within 3.3 Å for the lowest form, unless the path has a lower one, and about 4.7 Å on the way, or 0.3 Å more in the larger cell). It leaves out the energy to form the defect, and any trapping at others.", "method": "Plane-wave PAW DFT in our DFT code, on the host's r²SCAN lattice, with the supercell fixed and all atoms free. Forms were relaxed from many starts and joined by climbing-image elastic bands, in r²SCAN at 420 eV, in 81 sites with one mean-value k-point. The search then went on from its low forms and hops in 324 sites with the Γ point. In all it took 57 relaxations and 64 bands in r²SCAN. r²SCAN's barrier is from single points on the deciding structures, at 520 eV with one mean-value k-point. HSE06's adds to each of those the change from r²SCAN to HSE06 in the 81-site cell, where both relaxed the forms and the bands. HSE06 had no search of its own. The barrier has no spin polarisation. Single points at 420 eV, with the searches' k-points, then tested the lowest form and the highest saddle against r²SCAN's triplet and, if that lay under 2.5 eV above, against a start with opposite spins. Warnings about magnetism can come from those. A charged cell has a uniform background, and no correction, which would nearly cancel in a barrier. There is no zero-point, thermal, spin–orbit or added dispersion term.", "known_errors": "Against measured barriers of interstitials, r²SCAN missed 13 in covalent semiconductors, mostly silicon, by 0.11 eV on average (at worst 0.75 too low); 5 of H, Li and He in TiO₂, SnO₂ and In₂O₃ by 0.42 eV on average (at worst 1.15 too low); and 10 loosely measured ones, most in nitrides, by 0.43 eV on average (at worst 1.15 too low). HSE06 did about as well. None was of a halogen or in HfO₂, ZrO₂ or Al₂O₃, and a measured barrier can include trapping or be along a harder direction. The search can miss a lower form or path. A second one, with other random starts and twice the effort, moved 3 of 97 barriers by over 0.1 eV. VASP, on the same structures, came within 0.02 eV of 18 r²SCAN barriers of closed-shell defects in hosts with a gap, on average, and 0.11 at worst.", "migration_barrier_eV": {"r2SCAN": 0.11, "HSE06": 0.14}, "r2SCAN_barrier_is_for_travel": "within the (1 1 1) plane", "directions": {"about": "These are r²SCAN's as relaxed, and those by extent count from form A. Directions and planes are in the conventional cell, and stand for their equivalents, which together may span more dimensions than one path does. All but the lowest had a lighter search, and so are upper bounds.", "r2SCAN_barriers_by_extent_of_travel_eV": {"within the (1 1 1) plane": 0.11, "in all three dimensions": 0.39}}, "path": {"about": "Structures and energies here are r²SCAN's as relaxed, before the final single points, and energies count from form A. A letter stands for all of a form's copies by symmetry, and a hop may be taken either way. Up to five of the lowest forms are listed, with those on the path. Other atoms than those named may lie well off their sites.", "forms": {"A": {"r2SCAN_energy_eV": 0.0, "is": "P 0.6 Å from a site of F, with a displaced F atom 1.8 Å from it. Nearest to the guest are 1 F at 1.82 Å."}, "B": {"r2SCAN_energy_eV": 0.41, "is": "P between the sites. Nearest to the guest are 1 F at 1.90 Å."}, "C": {"r2SCAN_energy_eV": 1.22, "is": "P between the sites. Nearest to the guest are 2 F at 2.19 Å and 2 F at 2.73 Å."}}, "hops": [{"hop": 1, "between": ["A", "A"], "largest_moves": "P by 3.0 Å, F by 1.5 Å and F by 1.5 Å", "r2SCAN_energies_along_it_eV": [0.0, 0.05, 0.03, 0.02, 0.11, 0.03, 0.01, 0.05, 0.04, 0.0], "is_the_highest": true}, {"hop": 2, "between": ["A", "A"], "largest_moves": "F by 0.8 Å and P by 0.8 Å", "r2SCAN_energies_along_it_eV": [0.0, 0.03, 0.05, 0.03, 0.0]}], "a_sequence_of_hops_that_repeats": [1, 2], "at_the_highest_saddle": "Nearest to the guest are 2 F at 2.09 Å and 2 Ca at 2.50 Å."}, "r2SCAN_as_relaxed_by_sites_in_the_supercell_eV": {"81": 0.16, "324": 0.11, "81, for the larger cell's form and saddle": 0.16}, "structures": {"about": "The cells are the host's r²SCAN ones. The atoms are those within 4.5 Å of the guest, in Å from it, as r²SCAN relaxed them. The saddle needn't lie beside the lowest form.", "space_group": "Fm-3m (225)", "conventional_cell_ang": [[5.439, 0.0, 0.0], [0.0, 5.439, 0.0], [0.0, 0.0, 5.439]], "supercell_ang": [[0.0, 0.0, 16.316], [16.316, 0.0, 0.0], [0.0, 16.316, 0.0]], "lowest_form": ["P 0.00 0.00 0.00", "F 0.82 1.43 0.78", "Ca 1.74 -0.91 1.57", "Ca -1.63 -0.90 -1.79", "F -0.45 -2.51 -0.59", "Ca -1.53 1.95 1.10", "Ca 1.26 1.87 -1.57", "F 0.27 0.25 2.95", "F 2.96 0.41 -0.05", "F -3.01 0.58 -0.28", "F -0.15 0.54 -3.10", "F -0.17 3.37 -0.29", "F 0.09 -2.37 2.48", "F 2.65 -2.32 -0.07", "F -2.95 -2.19 -0.26", "F -2.72 0.55 2.52", "F -0.12 -2.21 -3.10", "F 2.64 0.51 -2.88", "Ca -1.41 -3.54 1.12", "F 2.93 0.58 2.73", "Ca 1.25 -3.55 -1.55", "F -0.12 3.19 2.56", "Ca -1.37 -0.88 3.85", "F 2.67 3.22 -0.22", "F -2.90 0.53 -3.03", "F -2.74 -2.20 2.50", "Ca -4.13 -0.82 1.13", "Ca 4.00 -0.88 -1.52", "F -2.87 3.29 -0.24", "F -0.09 3.25 -2.96", "F 2.64 -2.21 -2.88"], "highest_saddle": ["P 0.00 0.00 0.00", "F -0.67 -0.67 -1.86", "F 0.67 0.67 1.87", "Ca -1.77 -1.77 -0.03", "Ca 1.77 1.77 0.03", "F 0.15 2.83 -1.46", "F -2.83 -0.15 1.46", "F 2.83 0.15 -1.46", "F -0.15 -2.83 1.46", "Ca -1.33 1.34 -2.63", "Ca -1.34 1.33 2.63", "Ca 1.34 -1.33 -2.63", "Ca 1.33 -1.34 2.63", "F -3.00 -0.13 -1.30", "F 0.13 3.00 1.30", "F -0.13 -3.00 -1.30", "F 3.00 0.13 1.30", "F -2.69 2.69 -1.35", "F -2.69 2.69 1.35", "F 2.69 -2.69 -1.35", "F 2.69 -2.69 1.35", "F 0.06 0.06 -4.14", "F -0.06 -0.06 4.14", "Ca -4.06 1.30 0.04", "Ca -1.30 4.06 -0.03", "Ca 4.06 -1.30 -0.03", "Ca 1.30 -4.06 0.04", "F -2.94 -2.94 1.46", "F 2.94 2.94 -1.46", "F -2.95 -2.95 -1.48", "F 2.95 2.95 1.48"]}, "warnings_in_any_run_including_those_set_aside": {"cutoff_below_recommended": "The cutoff of 420 eV is below the recommended 500 eV.", "neb_end_point": "The first end point is at least 0.455 eV higher than another geometry on the same side of the energy maximum, so the barrier from this end point is underestimated.", "lost_moment": "An atom or the cell lost its initial magnetic moment."}, "run_times": ["a first look at one charge, with several r²SCAN relaxations side by side, in our DFT code (82 atoms): 261 s on 16 vCPUs (AMD EPYC).", "a stretch of the search, which is many r²SCAN relaxations and elastic bands, in our DFT code, 2 runs (82 to 325 atoms): 4,312 to 4,909 s each on 16 vCPUs (AMD EPYC).", "r²SCAN single point, in our DFT code, 2 runs (82 atoms): 22 to 31 s each on 16 vCPUs (AMD EPYC).", "r²SCAN single point, at the higher cutoff and on the finer mesh, in our DFT code, 3 runs (325 atoms): 141 to 173 s each on 16 vCPUs (AMD EPYC).", "relaxations in r²SCAN and then in HSE06, in our DFT code (82 atoms): 92 s on 16 vCPUs (AMD EPYC).", "elastic bands in r²SCAN and then in HSE06, with their ends' relaxations, in our DFT code, 2 runs (82 atoms): 476 to 540 s each on 16 vCPUs (AMD EPYC).", "HSE06 single point, in our DFT code (82 atoms): 34 s on 16 vCPUs (AMD EPYC).", "r²SCAN single points that test a closed shell against spin-polarised states, in our DFT code (325 atoms): 771 s on 16 vCPUs (AMD EPYC).", "r²SCAN and HSE06 single points that test a closed shell against spin-polarised states, in our DFT code, 2 runs (82 atoms): 319 to 327 s each on 16 vCPUs (AMD EPYC)."]}